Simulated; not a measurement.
{"material": "amorphous Si₀.₅Zr₀.₅O₁.₂₂N₀.₅₂ on GaN", "family": "amorphous insulators on GaN and silicon carbide", "design": {"channel": "GaN", "host": "Zr", "guest": "Si", "share": 0.5, "nitrogen": 0.3}, "what": "one cell of amorphous Si₀.₅Zr₀.₅O₁.₂₂N₀.₅₂", "formula": "Zr21N22O51Si21", "method": "Quenched from the melt with the learned potential PET-MAD, which also gave the vibrations, and relaxed with its cell in r²SCAN (our DFT code). The gap with vibrations is from one snapshot, so its difference from the gap at rest is noisy. A gap is at Γ. It passes over one filled level for every 20 anions, and up to as many empty ones that are spread over fewer than ten atoms. The optical permittivity is from r²SCAN in VASP.", "check_against_measurements": {"summary": "Barriers for holes were compared with 18 photoemission values from three groups, mostly of simple oxides on GaN. A change of insulator within one group's values was 0.63 eV off, against 1.03 eV for predicting no change, but among the metal oxides alone it was hardly better than predicting no change. Barriers for electrons failed the same check (1.6 eV off, no better than no change), and oxynitrides, the interface's own dipole and the other properties are unchecked.", "properties": {"barrier for holes": {"bar": "missed, with an error in a change of 0.63 eV, where 0.5 was allowed and predicting no change gives 1.03", "least_change_taken_as_resolved": "0.65 eV"}}, "failed": {"barrier for electrons": "an error in a change of 1.63 eV, against a bar of 0.50 and 1.60 for predicting no change"}}, "known_limit": "Against 12 measured cases on GaN and SiC, ten of this method's conduction edges were within about 0.8 eV, as often high as low. MgO's was about 3 eV too low, and that of an oxide of Al and Ti 1.5 eV too high. So a change in the barrier for electrons between insulators was no better than predicting none.", "caveats": ["By our own rule, a cell is partly crystallised if its cations' strongest Bragg peak is over half a perfect crystal's. Glassy ones have 0.15 to 0.4 of it, and some lie between.", "The hybrid's gaps of these glasses can miss those of real films by about 2 eV either way. Silica's is 9.9 eV against a measured 8.9 (Afanas'ev and Stesmans, 2000), and MgO's barriers on GaN are 2.3 eV for holes and 0.1 for electrons, against a measured 1.2 and 2.8 (Supardan and colleagues, 2019)."], "quench_ps": 13.8, "partly_crystallised": false, "density_g_cm3": 4.144, "optical_permittivity_zz": 4.176, "gap_ev": {"r2scan": 3.712, "hse06": 4.703, "dielectric_dependent_pbe0": 5.375, "dielectric_dependent_pbe0_with_vibrations": 5.142}, "cations": {"Si": {"anions_around": 4.048, "median_bond_angstrom": 1.676}, "Zr": {"anions_around": 6.381, "median_bond_angstrom": 2.185}}, "largest_force_left_ev_angstrom": 0.048, "structure_from_learned_potential": {"lattice_angstrom": [[11.408, 0.0, 0.0], [0.0, 11.408, 0.0], [0.0, 0.0, 11.408]], "sites_fractional": [["N", 0.9656, 0.9072, 0.9043], ["Zr", 0.0282, 0.7635, 0.041], ["Zr", 0.3978, 0.3669, 0.6992], ["O", 0.0614, 0.8853, 0.1757], ["O", 0.9838, 0.1368, 0.8343], ["N", 0.8813, 0.3882, 0.3322], ["O", 0.7984, 0.6396, 0.5673], ["Si", 0.8122, 0.3826, 0.1971], ["O", 0.4719, 0.7726, 0.5375], ["N", 0.3455, 0.3773, 0.4893], ["N", 0.6406, 0.7675, 0.7258], ["O", 0.26, 0.6793, 0.5883], ["O", 0.4499, 0.5301, 0.7054], ["O", 0.3821, 0.7593, 0.7618], ["N", 0.5366, 0.9813, 0.7949], ["Zr", 0.1298, 0.2052, 0.0789], ["O", 0.7671, 0.1978, 0.6138], ["O", 0.313, 0.0264, 0.2805], ["O", 0.3472, 0.5699, 0.3878], ["Zr", 0.862, 0.2583, 0.4619], ["Zr", 0.7458, 0.5061, 0.4103], ["Si", 0.3538, 0.7853, 0.6177], ["Zr", 0.8567, 0.0533, 0.9356], ["O", 0.579, 0.3198, 0.6601], ["Si", 0.7113, 0.5121, 0.9121], ["O", 0.3934, 0.3351, 0.8684], ["Si", 0.1939, 0.0667, 0.347], ["Si", 0.9376, 0.6775, 0.5914], ["Si", 0.3351, 0.6756, 0.2833], ["O", 0.9956, 0.6781, 0.2108], ["N", 0.4664, 0.1754, 0.3923], ["O", 0.0205, 0.3098, 0.5701], ["O", 0.1726, 0.0675, 0.9983], ["O", 0.6862, 0.1276, 0.956], ["N", 0.7164, 0.3602, 0.9087], ["Si", 0.247, 0.5989, 0.0451], ["O", 0.6724, 0.798, 0.4346], ["O", 0.3321, 0.4857, 0.0702], ["O", 0.4247, 0.3894, 0.2596], ["Zr", 0.7393, 0.351, 0.72], ["N", 0.8948, 0.7338, 0.7252], ["Si", 0.7511, 0.6731, 0.7045], ["N", 0.2242, 0.6533, 0.1853], ["O", 0.4131, 0.1197, 0.9208], ["Si", 0.7614, 0.8405, 0.0831], ["N", 0.5965, 0.5862, 0.9728], ["N", 0.7391, 0.2608, 0.1471], ["O", 0.8201, 0.6499, 0.3537], ["Zr", 0.609, 0.6199, 0.1482], ["Si", 0.7665, 0.779, 0.3294], ["Si", 0.3115, 0.3801, 0.1614], ["Si", 0.3117, 0.8056, 0.8987], ["N", 0.6939, 0.4759, 0.2202], ["O", 0.0186, 0.5552, 0.5985], ["O", 0.5652, 0.474, 0.4255], ["Zr", 0.2131, 0.524, 0.5317], ["O", 0.4146, 0.8586, 0.9843], ["Si", 0.6496, 0.9217, 0.7185], ["Zr", 0.5307, 0.9882, 0.9698], ["O", 0.18, 0.386, 0.2158], ["O", 0.2789, 0.7823, 0.3571], ["O", 0.0074, 0.9367, 0.674], ["O", 0.8577, 0.7532, 0.031], ["N", 0.6985, 0.7741, 0.1981], ["O", 0.2131, 0.4051, 0.6814], ["Zr", 0.3797, 0.0422, 0.7248], ["Si", 0.9526, 0.4259, 0.6254], ["O", 0.5283, 0.0902, 0.1926], ["O", 0.9583, 0.1322, 0.0817], ["O", 0.8695, 0.8814, 0.3429], ["O", 0.2824, 0.9314, 0.8238], ["O", 0.9992, 0.7633, 0.4971], ["Zr", 0.5218, 0.6443, 0.8116], ["O", 0.6694, 0.882, 0.986], ["Si", 0.3537, 0.2242, 0.483], ["O", 0.6866, 0.2411, 0.3983], ["Zr", 0.054, 0.5165, 0.2279], ["N", 0.7009, 0.5447, 0.7636], ["O", 0.1132, 0.5703, 0.3895], ["Zr", 0.5806, 0.2599, 0.2484], ["O", 0.9345, 0.4107, 0.1169], ["O", 0.9132, 0.0964, 0.4033], ["O", 0.2047, 0.1331, 0.7495], ["Zr", 0.1211, 0.9953, 0.8516], ["N", 0.6104, 0.9795, 0.5762], ["Zr", 0.0922, 0.2681, 0.7618], ["O", 0.8383, 0.5527, 0.9577], ["N", 0.4101, 0.1862, 0.6154], ["Si", 0.5612, 0.8721, 0.4824], ["N", 0.7858, 0.9632, 0.7672], ["Zr", 0.9658, 0.9485, 0.497], ["O", 0.5028, 0.9344, 0.368], ["O", 0.1711, 0.8144, 0.9414], ["O", 0.326, 0.6618, 0.9419], ["O", 0.3219, 0.9223, 0.6042], ["O", 0.4629, 0.6693, 0.2266], ["Si", 0.4085, 0.2478, 0.9788], ["Si", 0.4506, 0.0499, 0.307], ["Zr", 0.9566, 0.0214, 0.2268], ["Si", 0.9071, 0.8791, 0.7675], ["O", 0.1033, 0.3175, 0.9355], ["Si", 0.4309, 0.4537, 0.3943], ["N", 0.3137, 0.253, 0.091], ["N", 0.0998, 0.577, 0.0111], ["Zr", 0.9811, 0.4598, 0.9435], ["O", 0.8267, 0.966, 0.1141], ["O", 0.5364, 0.2794, 0.048], ["O", 0.2298, 0.1625, 0.447], ["Zr", 0.5964, 0.1664, 0.5494], ["Si", 0.6775, 0.2604, 0.0095], ["O", 0.1101, 0.132, 0.2496], ["N", 0.8185, 0.4179, 0.5615], ["Zr", 0.1066, 0.7726, 0.3221], ["N", 0.1054, 0.9563, 0.3969], ["N", 0.9436, 0.3978, 0.7692]]}, "structure_after_r2scan": {"lattice_angstrom": [[11.332, -0.183, -0.07], [-0.183, 11.477, 0.092], [-0.07, 0.092, 11.187]], "sites_fractional": [["N", 0.9521, 0.8939, 0.9072], ["Zr", 0.9962, 0.7358, 0.0282], ["Zr", 0.4042, 0.3642, 0.698], ["O", 0.05, 0.8683, 0.1639], ["O", 0.9877, 0.126, 0.8339], ["N", 0.8878, 0.3942, 0.3357], ["O", 0.7982, 0.6358, 0.5478], ["Si", 0.8138, 0.3766, 0.2017], ["O", 0.4629, 0.7755, 0.5372], ["N", 0.3431, 0.3719, 0.488], ["N", 0.6363, 0.7676, 0.7182], ["O", 0.2494, 0.6789, 0.5896], ["O", 0.4516, 0.5316, 0.7024], ["O", 0.3785, 0.7578, 0.7637], ["N", 0.5288, 0.9663, 0.811], ["Zr", 0.139, 0.2012, 0.0773], ["O", 0.7684, 0.1961, 0.6167], ["O", 0.3125, 0.0273, 0.2724], ["O", 0.3552, 0.572, 0.3974], ["Zr", 0.8649, 0.2519, 0.4658], ["Zr", 0.7428, 0.499, 0.4117], ["Si", 0.3449, 0.784, 0.6181], ["Zr", 0.8503, 0.0506, 0.935], ["O", 0.5861, 0.3197, 0.6703], ["Si", 0.7368, 0.5481, 0.9116], ["O", 0.3983, 0.3351, 0.8692], ["Si", 0.1967, 0.0608, 0.3453], ["Si", 0.9393, 0.6748, 0.5831], ["Si", 0.3434, 0.6704, 0.283], ["O", 0.992, 0.6592, 0.2126], ["N", 0.4661, 0.1804, 0.3855], ["O", 0.0245, 0.3148, 0.5662], ["O", 0.1824, 0.0603, 0.0045], ["O", 0.7254, 0.1814, 0.9052], ["N", 0.7557, 0.4006, 0.9316], ["Si", 0.2417, 0.5906, 0.0458], ["O", 0.6716, 0.8214, 0.4563], ["O", 0.3299, 0.4812, 0.0625], ["O", 0.4262, 0.3965, 0.2593], ["Zr", 0.7474, 0.3492, 0.7378], ["N", 0.887, 0.7419, 0.7056], ["Si", 0.7452, 0.6769, 0.6866], ["N", 0.2269, 0.6403, 0.1894], ["O", 0.424, 0.1194, 0.9212], ["Si", 0.7432, 0.8645, 0.0978], ["N", 0.6202, 0.6106, 0.9779], ["N", 0.7484, 0.2515, 0.1476], ["O", 0.7544, 0.6579, 0.322], ["Zr", 0.6314, 0.6319, 0.162], ["Si", 0.7384, 0.8003, 0.3324], ["Si", 0.3158, 0.377, 0.158], ["Si", 0.3008, 0.7973, 0.9015], ["N", 0.6869, 0.4559, 0.2213], ["O", 0.0172, 0.5558, 0.6062], ["O", 0.5666, 0.4666, 0.4343], ["Zr", 0.2159, 0.5179, 0.537], ["O", 0.4005, 0.8455, 0.0018], ["Si", 0.641, 0.9223, 0.7252], ["Zr", 0.5104, 0.9783, 0.9893], ["O", 0.1814, 0.3719, 0.2084], ["O", 0.2879, 0.7806, 0.3478], ["O", 0.01, 0.9377, 0.6748], ["O", 0.8216, 0.7532, 0.0748], ["N", 0.6548, 0.8214, 0.2082], ["O", 0.2173, 0.3975, 0.6861], ["Zr", 0.3826, 0.0357, 0.7227], ["Si", 0.953, 0.4235, 0.6248], ["O", 0.5278, 0.0905, 0.1816], ["O", 0.9691, 0.1278, 0.0759], ["O", 0.862, 0.8798, 0.3441], ["O", 0.2819, 0.9271, 0.8319], ["O", 0.0044, 0.7543, 0.4829], ["Zr", 0.521, 0.6464, 0.8132], ["O", 0.6786, 0.9224, 0.9823], ["Si", 0.355, 0.2213, 0.4814], ["O", 0.6905, 0.2441, 0.3964], ["Zr", 0.0566, 0.5011, 0.2311], ["N", 0.7052, 0.551, 0.7601], ["O", 0.1158, 0.5507, 0.3951], ["Zr", 0.5847, 0.2703, 0.2417], ["O", 0.9296, 0.4108, 0.1163], ["O", 0.9217, 0.0922, 0.4121], ["O", 0.2078, 0.1261, 0.7532], ["Zr", 0.119, 0.9853, 0.8613], ["N", 0.5854, 0.9897, 0.5901], ["Zr", 0.0979, 0.2584, 0.7607], ["O", 0.8755, 0.5989, 0.9333], ["N", 0.4134, 0.1869, 0.6169], ["Si", 0.5496, 0.8831, 0.49], ["N", 0.7825, 0.9643, 0.7583], ["Zr", 0.9703, 0.9394, 0.4952], ["O", 0.499, 0.9425, 0.3691], ["O", 0.1565, 0.8006, 0.9382], ["O", 0.3183, 0.6554, 0.9389], ["O", 0.3109, 0.9188, 0.6042], ["O", 0.4712, 0.6547, 0.2245], ["Si", 0.4219, 0.2464, 0.9786], ["Si", 0.4509, 0.0553, 0.3005], ["Zr", 0.9677, 0.0118, 0.2251], ["Si", 0.9009, 0.8805, 0.7627], ["O", 0.1067, 0.3165, 0.9349], ["Si", 0.4308, 0.4529, 0.3963], ["N", 0.3308, 0.249, 0.0947], ["N", 0.0952, 0.5654, 0.0141], ["Zr", 0.9746, 0.447, 0.9419], ["O", 0.8245, 0.9815, 0.1211], ["O", 0.5561, 0.2848, 0.035], ["O", 0.2315, 0.1506, 0.4516], ["Zr", 0.5972, 0.1732, 0.5523], ["Si", 0.7011, 0.2802, 0.0047], ["O", 0.1136, 0.1317, 0.2504], ["N", 0.8163, 0.4131, 0.5658], ["Zr", 0.113, 0.765, 0.3087], ["N", 0.1052, 0.9464, 0.383], ["N", 0.9453, 0.3842, 0.7689]]}, "run_times": ["r²SCAN and HSE06 on the channel's crystal in our DFT code (4 atoms): 11 s on 16 vCPUs (Intel Xeon).", "melt, quench and vibrations of the glass with PET-MAD, 6 runs (115 atoms): 1,240 to 1,887 s each on 4 vCPUs (Intel Xeon).", "r²SCAN relaxation of the glass in our DFT code, 6 runs (115 atoms): 171 to 528 s each on 16 vCPUs (AMD EPYC, Intel Xeon).", "levels of the glass in our DFT code, once with HSE06 and twice with dielectric-dependent PBE0, 6 runs (115 atoms): 303 to 547 s each on 16 vCPUs (Intel Xeon).", "melt and quench of the insulator on the channel with PET-MAD, 10 runs (291 atoms): 692 to 2,267 s each on 16 vCPUs (AMD EPYC, Intel Xeon).", "r²SCAN relaxation of the stack in our DFT code, 10 runs (381 atoms): 394 to 771 s each on 16 vCPUs (AMD EPYC, Intel Xeon)."]}